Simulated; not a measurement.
{"formula": "TiSi2", "space_group": "Cmcm", "property": "barrier to an atom's migration", "of": {"atom": "Si", "mechanism": "interstitial", "path": "the easiest that leads in all three directions"}, "method": {"name": "r²SCAN in a supercell, on paths from nudged elastic bands in the learned potential PET-OMat", "program": "The DFT code, with UPET 0.3.1 and ASE 3.30 for the paths"}, "notes": ["The barrier is the least energy, above the lowest form of one isolated interstitial, at which the hops that were found join into one network in three directions. The energy to make the interstitial, its binding to other defects, and zero-point motion are left out.", "The atoms may move in turn, so at the saddle the one that moves farthest needn't be in the bottleneck.", "Within one search, any second potential only recalculates the energies, with no atom moved, and its figures aren't given here.", "The search follows a limited number of forms and hops, and can miss a lower path.", "Fixed settings of the search for hops, unless a run says otherwise: BFGS relaxes the defect's forms to 0.015 eV/Å or for 150 steps, whichever comes first. A band starts with 5 to 9 images between its ends, and has springs of 1 eV/Å² and the improved tangent. FIRE moves it to 0.3 eV/Å or for 25 steps, and then, with its top image climbing and looser limits for the others, to 0.04 eV/Å or for 80 steps. A band that passes a resting place is split there. A top image that hasn't settled is then moved on its own, by BFGS. A hop is given up if its ends relax to other places, if over 0.12 eV/Å is left on its top image, or if an atom jumps over 2.2 Å between images. In a larger cell BFGS relaxes each form and saddle to 0.01 eV/Å or for 110 steps, with a saddle kept from moving along its band. Any band still running 120 minutes into the search is stopped, and so is any relaxation at 180 minutes.", "Fixed settings of DFT's correction of a hop: it takes up to 10 quasi-Newton steps, which start from the potential's force constants and move no atom over 0.2 Å. They end once the next is predicted to change the energy by under 0.02 eV, or 0.06 after the last that is allowed, and that change is added. A saddle whose first forces reach 0.15 eV/Å (rms) is also tested by a step off it."], "caution": "Some of these results are doubtful; see the notes after them.", "structure": {"cell": {"a": 3.526, "b": 13.509, "c": 3.567}, "sites": [["Ti", "4c", 0, 0.1032, 0.25], ["Si", "4c", 0, 0.4417, 0.25], ["Si", "4c", 0, 0.7504, 0.25]], "relaxed_in": "r²SCAN", "starting_structure": "a calculated one from the Materials Project"}, "values": {"barrier_in_all_three_directions_eV": 1.82, "hops_calculated_in_DFT": [{"between": "two like interstitial sites", "atoms_move_by_Å": [3.84, 1.83], "saddle_above_the_lowest_form_eV": 1.82}, {"between": "two like interstitial sites", "atoms_move_by_Å": [5.22, 1.83], "saddle_above_the_lowest_form_eV": 2.04}], "neighbours_of_the_atom_that_moves_farthest": {"at_the_limiting_saddle": "3 Si at 2.17 to 2.26 Å and 2 Ti at 2.24 Å", "nearest_other_atom_there": "Ti at 2.67 Å", "nearest_Si_there_had_they_not_moved": "1.78 to 2.10 Å", "nearest_Si_when_it_is_on_its_lattice_site": "2 at 2.38 Å"}, "by_the_learned_potential_alone": {"barrier_in_all_three_directions_without_size_correction_eV": 2.03, "energies_along_the_limiting_hop_without_size_correction_eV": [0.0, 1.18, 0.13, 1.47, 0.0, 1.11, 1.64, 2.02, 1.57, 2.03, 1.45, 1.46, 0.01], "limiting_hop_bows_by_Å": 1.7}}, "ground_state": {"method": "r²SCAN", "program": "dft", "energy_above_hull_meV_per_atom": 0, "magnetic_order": "none"}, "notes_on_the_results": {"notes": ["The supercell has 54 atoms and repeats every 8.6 Å, with the crystal's lattice held. The interstitial is neutral, since the crystal is a metal. PET-MAD was tried first, but didn't reach the saddle of a hop that might decide the barrier.", "The potential's own values and the hops' lengths come from structures that the learned potential PET-OMat relaxed and DFT didn't. The potential was trained on PBE.", "As the potential relaxes it in this supercell, without DFT, the interstitial is at (0.50, 0.19, 0.75), with 5 Si at 2.21 to 2.25 Å and 5 Ti at 2.68 to 2.73 Å.", "The path passes a resting place that DFT didn't calculate, and that the potential, on a structure that it alone relaxed, puts within 0.13 eV of the lowest form. If DFT had it lower than that form, the barrier would be higher by the difference. The path also needs 1 other kind of hop, with a lower saddle, which this calculation left to the potential.", "The barrier isn't corrected for the strain between the defect and its periodic copies, which is often worth 0.1 eV. The potential's correction, from a cell of 324 atoms (17.2 Å), wasn't applied, since not every form and saddle could be followed into that cell.", "In the potential, and before any correction for the cell's size, the limiting hop has a resting place on the way, 2.03 eV below the saddle.", "On the potential's interstitial and saddle, r²SCAN found forces of 0.11 eV/Å (rms). Relaxing them in r²SCAN moved atoms by up to 0.19 Å. That took 1 step for the interstitial and 1 step for the saddle.", "The easiest path, which crosses the crystal along a, takes 0.75 eV, by a calculation that rests partly on structures which only the potential PET-MAD relaxed."]}, "run_times": {"this_property": ["The learned potential PET-MAD, relaxations and nudged elastic bands for an interstitial's hops (55 atoms, at least 13 paths, minima and saddles relaxed again with 325 atoms): 16 min on 16 vCPUs (Intel Xeon).", "The learned potential PET-OMat, relaxations and nudged elastic bands for an interstitial's hops (55 atoms, at least 15 paths, minima and saddles relaxed again with 325 atoms): 18 min on 16 vCPUs (AMD EPYC).", "The learned potential PET-OMat, finite-difference Hessian to precondition DFT's steps, 3 runs (55 atoms): 36 to 39 s each on 4 vCPUs (AMD EPYC), summing to 1.9 min.", "r²SCAN single point, 7 runs (55 atoms, 72 k-points): 25 s to 2.2 min each on 16 vCPUs, summing to 11 min.", "Together these used 12 vCPU-hours."]}}